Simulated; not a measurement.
{"formula": "V3WCr", "space_group": "C2/m", "property": "orbital make-up of the electronic states", "method": {"name": "r²SCAN, with Löwdin's projections of the states", "program": "our DFT code", "known_error": "In our tests on 61 crystals, our DFT code and VASP agreed within 0.05 eV on a centre and 1 point on a share nine times in ten, but another choice of orbitals often changes a share by 10 to 60% of itself, and typically moves a centre by 0.1 eV, or by 0.3 for an early metal's d and 0.7 for a metal's p."}, "notes": ["Our DFT code projects the states on free atoms' orbitals, made orthogonal by Löwdin's method, and our own script averages over energy, so counts and shares are approximate.", "A shell's centre is the mean energy of the middle 80% of its filled states, over all its element's atoms, and its marks are the means around their 10% and 90% points. Its count includes its share of the bonds, so a formally empty shell has one too.", "Energies are from the Fermi level, and states are counted down to −17 eV. A shell may have gaps between its marks, so its centre is a mean and needn't be a level. Weight in a distant band can pull a mark far out, and the centre too.", "Densities of states are of both spins, and are converged to about 5%, except beside narrow peaks and in dips. Those at the Fermi level are averaged over about 0.1 eV, so beside a steep edge they take in its tail.", "The rest of the states lies in shells that aren't named, such as most elements' outer s, or in no orbital, as between the atoms. Most metals' empty p shells aren't projected on, so their neighbours' counts and shares take in part of that weight.", "These states are calculated without spin–orbit coupling, which would split W 5d.", "The remaining notes are on the crystal's structure and ground state.", "r²SCAN puts the magnetic metals Cr, Fe and Co too low in energy beside many of their compounds, so one that has been made can seem unstable, most of all where that element is among its competing phases."], "structure": {"cell": {"a": 15.203, "b": 2.988, "c": 6.006, "beta": 101.79}, "sites": [["V", "4i", 0.1033, 0, 0.0521], ["V", "4i", 0.3005, 0, 0.1554], ["V", "4i", 0.3017, 0, 0.6453], ["W", "4i", 0.4995, 0, 0.2547], ["Cr", "4i", 0.1027, 0, 0.5518]], "relaxed_in": "r²SCAN", "starting_structure": "a calculated one from the Alexandria database"}, "values": {"filled_shells": {"V 3d": {"electrons_per_atom": 4.0, "centre_eV": -1.41, "lower_mark_eV": -3.2, "upper_mark_eV": -0.3}, "W 5d": {"electrons_per_atom": 5.0, "centre_eV": -2.49, "lower_mark_eV": -4.2, "upper_mark_eV": -0.6}, "Cr 3d": {"electrons_per_atom": 5.3, "centre_eV": -1.68, "lower_mark_eV": -3.6, "upper_mark_eV": -0.4}}, "states_at_the_fermi_level_per_eV_per_atom": 1.02, "mean_states_per_eV_per_atom_in_ranges_from_the_fermi_level": {"−1.5 to 0 eV": 1.61, "−0.3 to 0 eV": 1.29, "0 to 0.3 eV": 0.8, "0 to 1.5 eV": 0.63}, "shares_at_the_fermi_level_percent": {"V 3d": 64, "Cr 3d": 16, "W 5d": 8, "the rest": 13}, "states_at_the_fermi_level_per_eV_per_atom_of_its_element": {"V 3d": 1.09, "W 5d": 0.39, "Cr 3d": 0.79}}, "ground_state": {"method": "r²SCAN", "program": "our DFT code", "energy_above_hull_meV_per_atom": 50, "magnetic_order": "none"}, "notes_on_the_results": {"notes": ["Within 1.5 eV of the Fermi level the density of states, per eV and atom and averaged over about 0.1 eV, is highest (1.83) at −0.60 eV. It stays above half of that from −1.93 to +0.08 eV, which reaches beyond those 1.5 eV. Within 1.5 eV of the Fermi level it is lowest (0.35) at +0.75 eV."]}, "run_times": {"this_property": ["Our DFT code, r²SCAN single point with density of states (10 atoms, 864 k-points, 5,324-point k-mesh for the density of states): 88 s on 16 vCPUs (AMD EPYC)."]}}